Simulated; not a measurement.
{"formula": "CsKTe5", "space_group": "Cm", "property": "relaxed structure and formation energy", "method": {"name": "r²SCAN+rVV10", "program": "dft"}, "notes": ["A learned potential took the relaxation's first steps, and DFT finished it. No distortion of lower symmetry was looked for, except any that an order of spins or orbitals brings, so the crystal may be unstable against one.", "The values with spin–orbit coupling rest on a further run, with no atom moved. All the others leave it out.", "The hull is built from a list of measured and predicted phases of these elements, in the same method. Most of those were relaxed by a learned potential and then loosely by DFT, which in a few left the potential's cell as it was.", "A label such as Te1 counts that element's sites, in the structure's order.", "The formation energy is relative to bcc Cs, bcc K and trigonal Te.", "Our list of phases has no other structure of this formula, so none was compared.", "Without spin–orbit coupling, a narrow gap in r²SCAN+rVV10 of a compound of Sb, Te, Hg or Tl can be too wide as well as too narrow."], "caution": "Some of these results are doubtful; see the notes after them.", "values": {"formation_energy_eV_per_atom": -0.641, "energy_above_hull_meV_per_atom": 12, "cohesive_energy_eV_per_atom": 2.67, "band_gap_eV": 0.53, "gap_is_direct": false, "least_direct_gap_eV": 0.75, "density_g_per_cm3": 4.87, "volume_Å3_per_atom": 39.46, "magnetic_order": "none", "formation_energy_with_spin_orbit_eV_per_atom": -0.637, "band_gap_with_spin_orbit_eV": 0.46, "least_direct_gap_with_spin_orbit_eV": 0.71, "dimensions_of_bonding": 3, "is_polar": true, "nearest_neighbours_Å": {"Te–Te": 2.79, "K–Te": 3.7, "Cs–Te": 3.75}, "neighbours": {"Cs": "9 Te at 3.75 to 3.96 Å", "K": "9 Te at 3.70 to 3.88 Å", "Te1": "4 Te (2 at 3.03 and 2 at 3.06 Å), 1 Cs at 3.87 Å and 1 K at 3.88 Å", "Te2": "2 Te at 2.79 and 3.03 Å (104° apart), 2 K at 3.70 and 3.84 Å and 2 Cs at 3.81 and 3.96 Å", "Te3": "2 Te at 2.79 and 3.06 Å (101° apart), 2 Cs at 3.75 and 3.82 Å and 2 K at 3.80 and 3.86 Å"}, "lowest_mixture_of_other_formulas": [{"formula": "Cs2Te5", "space_group": "Cmcm", "share_of_atoms": 0.5, "formation_energy_eV_per_atom": -0.686, "structure_is_from": "the Materials Project"}, {"formula": "K2Te5", "space_group": "C2/m", "share_of_atoms": 0.5, "formation_energy_eV_per_atom": -0.619, "structure_is_by_analogy": true}], "energy_above_that_mixture_meV_per_atom": 12}, "structure": {"cell": {"a": 11.777, "b": 9.157, "c": 5.759, "beta": 117.2}, "sites": [["Cs", "2a", 0, 0, 0], ["K", "2a", 0.3658, 0, 0.7135], ["Te", "2a", 0.6833, 0, 0.358], ["Te", "4b", 0.092, 0.2643, 0.6028], ["Te", "4b", 0.2776, 0.2567, 0.1234]], "relaxed_in": "r²SCAN+rVV10", "before_relaxation": {"source": "a calculated one from the Open Quantum Materials Database", "space_group": "Cm", "cell": {"a": 11.809, "b": 9.452, "c": 5.903, "beta": 118.14}, "sites": [["Cs", "2a", 0, 0, 0], ["K", "2a", 0.3727, 0, 0.7216], ["Te", "2a", 0.684, 0, 0.3596], ["Te", "4b", 0.0934, 0.2669, 0.6019], ["Te", "4b", 0.2778, 0.2631, 0.1314]]}}, "notes_on_the_results": {"notes": ["With a gap as narrow as this crystal's, r²SCAN+rVV10 can put the wrong valley lowest, as it does in Ge.", "The relaxed crystal is itself among the listed phases, one from OQMD.", "No moments survive from a start with parallel spins.", "The band gap is indirect, from Γ to a point near k = (0.91, 0.42, −0.45). The least direct gap lies at Γ. Here k is in the reciprocal axes of the conventional cell."], "on_the_method": {"known_error": "On compounds with a large volume per atom in our tests, it missed measured formation enthalpies by 0.06 eV per atom and volumes by 1.7% on average. Its competing phases and elements may have used any of our builds. Put on one zero, their energies agreed within 0.13 meV per atom in nine of ten, but about one magnetic run in fifty ended in another state."}}, "run_times": {"relaxation_and_ground_state": ["The learned potential PET-MAD, first guess at the structure, which DFT may not use (7 atoms): 9 s on 4 vCPUs (AMD EPYC).", "r²SCAN+rVV10 single point, 2 runs (7 atoms): 11 s (45 k-points) and 21 s (32 k-points, spin-polarised) on 4 vCPUs (Intel Xeon).", "r²SCAN+rVV10 relaxation, 2 runs (7 atoms): 22 s (75 k-points, 8 steps) and 50 s (147 k-points, 9 steps) on 16 vCPUs (Intel Xeon).", "r²SCAN+rVV10 single point with band energies, 2 runs (7 atoms, 105 k-points): 9 s (bands at 163 k-points) and 17 s (bands at 88 k-points) on 16 vCPUs.", "r²SCAN+rVV10 single point with band energies, 2 runs (7 atoms, 105 k-points, bands at 34 k-points): 25 s each on 4 vCPUs (Intel Xeon).", "r²SCAN+rVV10+SOC single point with band energies (7 atoms, 45 k-points, bands at 12 k-points): 18 s on 16 vCPUs (Intel Xeon).", "Together these used 37 vCPU-minutes."]}}